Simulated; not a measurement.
{"series": "W(OH)Cl4* + H* → WCl4* + H2O*, on the clean faces of conductors", "what_changes": "the face", "about": "These values are gathered from the members' own records, and the series may have further members that aren't given here. A pair of members is compared in the methods that have both. The methods disagree on it if two put it in opposite orders, each by more than any stated margin, and it's otherwise too close to tell if one is within that margin. Signs are counted likewise. A percentage is null where the mean size is within the margin. Agreement between methods doesn't show that they're right.", "quantities": [{"quantity": "the barrier, as the rise from the reactants to the highest of them, the top and the products, in eV", "methods_and_checks": ["Plane-wave PAW DFT. rev-vdW-DF2 made the structures and vibrations, from starts that learned potentials proposed, and r²SCAN+rVV10, optB88-vdW and RPBE are single points on those structures. optB88-vdW is close kin to rev-vdW-DF2, so their agreement shows little, and RPBE has no dispersion, so it binds large fragments too weakly. A star marks what is adsorbed. Each fragment is alone in its cell on a clean face, where a film that grows is crowded and rough. Energies are electronic, with no zero-point energy unless they say so. Against 15 barriers of small molecules on Ru, Rh, Ir and NiAl, derived from measurements (three are those of functionals that match molecular beams, one of them RPBE), the mean absolute error was 0.41 eV (46% of the mean size) in rev-vdW-DF2, 0.50 (55%) in r²SCAN+rVV10, 0.35 (39%) in optB88-vdW and 0.16 (18%) in RPBE. On average rev-vdW-DF2 put the 7 from the gas 0.56 eV (77%) too low, the 5 splittings on the surface 0.29 eV (31%) too low and the 3 recombinations 0.28 eV (22%) too high. In rev-vdW-DF2, 29 differences between them of over 0.2 eV (0.87 on average) were 58% off, and 86% had the right sign. So rev-vdW-DF2 missed our pass mark (0.2 eV and 25%, with differences under 50% off and 85% right in sign). RPBE met it. Trends between faces are barely tested. No measured case had a halogen, a precursor or a large ligand, or was on Mo or a silicide. In all 26 whole reactions that were checked against tabulated enthalpies (of metal halides, carbonyls and RuO₄), all four methods put the way from the gaseous precursor to the film too far uphill, by a mean 1.6 to 1.9 eV a molecule (47% to 57% of the mean size). Their spread doesn't show this error, and how it's shared among the steps is unknown."], "members": [{"member": "W(110)", "note": "On the lowest proposed path DFT couldn't converge this step's saddle, so the barrier is only an estimate, which may be too high or too low.", "rev-vdW-DF2": 1.44, "r²SCAN+rVV10": 1.52, "optB88-vdW": 1.49, "RPBE": 1.49}, {"member": "tetragonal WSi₂(112)", "note": "On the lowest proposed path DFT couldn't converge this step's saddle, so the barrier is only an estimate, which may be too high or too low. Further bonds part past its top. W(OH)Cl4* moves an atom of the slab by 1.09 Å, so it doesn't simply lie on the face as that was cut. ", "r²SCAN+rVV10": 3.1, "optB88-vdW": 2.98, "RPBE": 2.99}]}]}